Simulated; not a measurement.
{"material": "amorphous As₄₃S₄₀Se₁₇", "nominal_atomic_percent": {"As": 43.0, "S": 40.0, "Se": 17.0}, "how_its_cells_were_made": "A learned potential (a NEP) cooled 6 melts of about 100 atoms (starting temperature 1200 K) at 0.7 K/ps, under 0.3 GPa, and another, PET-MAD, annealed them. VASP, in r²SCAN+rVV10 without spin, then relaxed each glass's atoms and volume at 0 K. The melts were cooled under a load, which was chosen to bring six trial glasses near their measured densities. So fast a quench leaves more disorder than a real glass has, and the composition may really crystallise or unmix.", "cell": "Number 4 of 6. One cell's values scatter about the glass's.", "atoms_in_the_cell": {"As": 44, "S": 41, "Se": 17}, "structure": {"method": "A learned potential's quench, last relaxed in r²SCAN+rVV10 by our DFT code.", "cubic_cell_side_angstrom": 14.008, "positions_angstrom": {"As": [[3.22, 5.8, 0.93], [6.8, 10.47, 6.4], [9.59, 11.42, 8.46], [11.51, 12.88, 1.8], [3.52, 0.57, 4.85], [13.54, 7.04, 9.97], [6.17, 6.45, 2.55], [9.35, 11.87, 5.0], [9.42, 8.37, 1.53], [7.84, 6.61, 9.39], [13.92, 2.3, 6.88], [2.41, 12.29, 9.56], [6.71, 9.55, 0.67], [12.91, 2.5, 10.18], [6.16, 12.91, 2.8], [1.69, 11.84, 5.75], [6.5, 2.96, 12.05], [8.81, 1.53, 7.91], [13.36, 4.31, 3.72], [11.81, 12.44, 10.48], [13.0, 10.04, 12.24], [5.13, 13.98, 7.82], [13.79, 5.89, 7.71], [10.04, 4.58, 12.15], [5.17, 6.34, 12.1], [8.7, 2.21, 1.75], [3.36, 9.98, 6.32], [7.46, 6.79, 6.86], [3.17, 2.69, 2.1], [4.99, 7.86, 10.08], [9.76, 1.67, 4.85], [0.41, 13.15, 2.83], [4.72, 4.92, 5.16], [10.0, 2.01, 12.29], [5.23, 12.57, 13.7], [13.95, 7.45, 3.97], [2.0, 7.08, 9.92], [1.64, 8.41, 13.37], [13.99, 10.58, 2.92], [1.25, 1.56, 10.19], [3.49, 1.51, 12.83], [3.99, 9.9, 11.12], [12.82, 6.68, 13.42], [10.57, 5.09, 8.29]], "S": [[4.99, 2.99, 13.76], [11.54, 11.7, 12.65], [12.42, 13.74, 3.72], [2.01, 2.09, 3.97], [12.04, 1.11, 11.73], [6.87, 13.72, 0.76], [13.64, 10.7, 5.32], [11.85, 10.63, 2.41], [12.4, 1.33, 8.28], [7.88, 2.27, 6.01], [1.64, 4.21, 1.29], [1.99, 7.65, 1.49], [4.28, 10.83, 8.08], [0.88, 3.94, 8.18], [2.59, 0.91, 0.8], [13.14, 5.44, 11.49], [4.51, 11.73, 1.69], [12.15, 6.21, 3.37], [9.65, 13.01, 10.1], [5.98, 5.08, 7.04], [1.0, 5.57, 4.7], [3.0, 5.9, 12.66], [1.02, 13.48, 11.04], [5.26, 0.95, 3.48], [11.51, 8.39, 12.79], [3.7, 9.37, 13.32], [3.98, 13.92, 9.77], [6.16, 4.38, 3.46], [1.21, 12.92, 7.6], [1.8, 2.8, 12.01], [0.43, 10.27, 14.0], [8.77, 9.72, 5.52], [13.49, 13.31, 0.78], [10.06, 6.97, 9.43], [7.12, 8.65, 10.12], [8.09, 8.0, 13.73], [1.91, 9.3, 10.4], [7.47, 12.62, 6.09], [8.49, 10.46, 1.79], [6.55, 10.89, 12.85], [8.85, 0.39, 3.17]], "Se": [[9.53, 5.74, 6.22], [12.21, 3.56, 5.75], [7.93, 4.43, 13.37], [4.7, 7.2, 4.38], [5.07, 10.56, 4.61], [6.84, 0.93, 9.22], [4.06, 1.91, 6.78], [8.4, 6.96, 3.24], [1.81, 7.18, 7.51], [11.06, 5.25, 0.23], [5.43, 4.5, 10.56], [10.73, 1.81, 0.54], [10.88, 12.52, 6.72], [11.46, 10.22, 9.39], [12.84, 8.63, 5.82], [9.88, 3.58, 3.38], [8.87, 3.6, 9.29]]}}, "density": {"method": "The volume that VASP's r²SCAN+rVV10 gave after the learned potential's quench.", "known_error": "It was about 4% under the measured density in 32 chalcogenide glasses and films.", "g_per_cm3": 3.6}, "thermal_conductivity": {"method": "Calculated by the harmonic theory of Allen and Feldman, in r²SCAN+rVV10 without spin, by our plane-wave PAW DFT code. That relaxed the cell's atoms again at its volume, to 0.003 eV/Å, and found its force constants by perturbation theory, at 300 eV and Γ. They were interpolated to 4×4×4 wavevectors, with the long-ranged forces of the Born charges. A mode's diffusivity sums its couplings to the others by the heat flux, and we gave that sum's delta function a Gaussian's standard deviation of 0.51 meV, which is four spacings of the lower half of the modes. The modes have Bose–Einstein statistics, and the structure is frozen at every temperature. Anharmonicity, the long free paths of sound waves, any electrons' heat and a film's interfaces are left out.", "known_error": "It usually reads low, and it failed its check on changes. For about 35 chalcogenide glasses and films at room temperature, it gave a median of about 0.75 of the measured value, and 0.6 to 1.15 for eight in ten. Most bulk selenides read about 0.7, as did Ge₂Sb₂Te₅, the best-measured film, while one laboratory's films and two Te-rich glasses mostly read high. It followed the changes among bulk Ge–Ga–Se glasses, but among like tellurides it did worse than assuming none. Other temperatures are unchecked, and many such glasses soften or crystallise below 600 K.", "at_300_k_w_per_m_k": 0.167, "along_x_y_and_z_at_300_k_w_per_m_k": [0.157, 0.165, 0.179], "by_temperature_w_per_m_k": {"100 K": 0.144, "150 K": 0.156, "200 K": 0.162, "250 K": 0.165, "300 K": 0.167, "400 K": 0.169, "500 K": 0.17, "600 K": 0.171}}, "dielectric_response": {"method": "Perturbation theory in r²SCAN+rVV10 by our DFT code, on one shifted k-point, with the ions' part from the harmonic modes at Γ. One soft mode can dominate that part in a cell.", "known_error": "These weren't checked against measurements, and defect levels in a quenched cell's gap can inflate them. In 99 chalcogenide cells the electronic constant was a median 6% above that of a method in VASP, and the static one 9%.", "electronic_dielectric_constant": 7.29, "static_dielectric_constant": 11.2, "mean_born_charges_e": {"As": 1.78, "S": -1.41, "Se": -1.2}}, "run_times": ["r²SCAN+rVV10 relaxation, perturbation theory with a field and Allen–Feldman sums in our DFT code (102 atoms): 771 s on 16 vCPUs (AMD EPYC)."]}